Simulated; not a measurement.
{"formula": "CsMgCl3", "space_group": "P6_3/mmc", "property": "relaxed structure and formation energy", "method": {"name": "r²SCAN+rVV10", "program": "dft", "known_error": "On compounds with a large volume per atom in our tests, it missed measured formation enthalpies by 0.06 eV per atom and volumes by 1.7% on average. Its competing phases and elements may have used any of our builds. Put on one zero, their energies agreed within 0.13 meV per atom in nine of ten, but about one magnetic run in fifty ended in another state."}, "notes": ["A learned potential took the relaxation's first steps, and DFT finished it. No distortion of lower symmetry was looked for, except any that an order of spins or orbitals brings, so the crystal may be unstable against one.", "The hull is built from a list of measured and predicted phases of these elements, in the same method. Most of those were relaxed by a learned potential and then loosely by DFT, which in a few left the potential's cell as it was.", "The formation energy is relative to bcc Cs, hcp Mg and Cl₂ molecules.", "The relaxed crystal is itself among the listed phases, one from the Materials Project.", "The gap of a halide in r²SCAN+rVV10 is typically 25 to 35% too narrow, by our tests."], "structure": {"cell": {"a": 7.188, "c": 6.124}, "sites": [["Cs", "2c", "1/3", "2/3", 0.25], ["Mg", "2a", 0, 0, 0], ["Cl", "6h", 0.842, 0.684, 0.25]], "relaxed_in": "r²SCAN+rVV10", "before_relaxation": {"source": "a calculated one from the Materials Project", "space_group": "P6_3/mmc", "cell": {"a": 7.293, "c": 6.182}, "sites": [["Cs", "2c", "1/3", "2/3", 0.25], ["Mg", "2a", 0, 0, 0], ["Cl", "6h", 0.8441, 0.6882, 0.25]]}}, "values": {"formation_energy_eV_per_atom": -2.352, "energy_above_hull_meV_per_atom": 0, "cohesive_energy_eV_per_atom": 3.66, "band_gap_eV": 6.15, "gap_is_direct": true, "least_direct_gap_eV": 6.15, "density_g_per_cm3": 3.19, "volume_Å3_per_atom": 27.4, "magnetic_order": "none", "dimensions_of_bonding": 3, "is_polar": false, "nearest_neighbours_Å": {"Mg–Cl": 2.49, "Cs–Cl": 3.6}, "neighbours": {"Cs": "12 Cl (6 at 3.60 and 6 at 3.76 Å) [CsCl₁₂ anticuboctahedron]", "Mg": "6 Cl at 2.49 Å [MgCl₆ octahedron, angles 86 to 94°]", "Cl": "2 Mg at 2.49 Å (76° apart) and 4 Cs (2 at 3.60 and 2 at 3.76 Å)"}, "shortest_distances_of_other_pairs_Å": {"Mg–Mg": 3.06}, "lowest_mixture_of_other_formulas": [{"formula": "Cs4Mg3Cl10", "space_group": "I4/mmm", "share_of_atoms": 0.85, "formation_energy_eV_per_atom": -2.343, "structure_is_from": "Alexandria"}, {"formula": "MgCl2", "space_group": "R-3m", "share_of_atoms": 0.15, "formation_energy_eV_per_atom": -2.229, "structure_is_from": "the Materials Project"}], "energy_above_that_mixture_meV_per_atom": -26}, "measured": ["Measured: band gap 8.5 eV.", "Measured: density 3.09 g/cm³ (hexagonal, CsNiCl3 type, single crystal, X-ray density).", "Measured: density 3.07 g/cm³ (hexagonal, CsNiCl3 type, single crystal, directly measured density)."], "notes_on_the_results": {"notes": ["Through its 6 Cl, Mg shares faces with 2 Mg. That count leaves out Cs.", "Another structure of this formula, in space group P6_3/mmc too, lies 1 meV per atom above the crystal, which counts as a tie, and its volume is about 3% smaller.", "No moments survive from a start with parallel spins.", "The band gap is direct, at Γ."]}, "run_times": {"relaxation_and_ground_state": ["r²SCAN+rVV10 single point, 2 runs (10 atoms): 9 s (162 k-points) and 10 s (4×4×4 k-mesh, spin-polarised) on 4 vCPUs (AMD EPYC).", "r²SCAN+rVV10 relaxation (10 atoms, 4×4×4 k-mesh, 6 steps): 12 s on 4 vCPUs (AMD EPYC).", "r²SCAN+rVV10 single point with band energies, 2 runs (10 atoms, 4×4×4 k-mesh): 5 s (bands at 3 k-points) and 11 s (bands at 40 k-points) on 4 vCPUs (AMD EPYC).", "Together these used 3.1 vCPU-minutes."]}}